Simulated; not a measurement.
{"formula": "Y2FeIrGa4", "space_group": "Amm2", "property": "Bader charges", "method": {"name": "r²SCAN, with Bader's analysis of the density", "program": "our DFT code", "known_error": "In our tests on over 100 crystals, our DFT code's and VASP's mean charges of an element differed by 0.01 e in the median, and by about 0.3 e at most, in perchlorates, where our DFT code's match a calculation with all the electrons."}, "notes": ["Sites are numbered by element in the order of the structure's list, and are given only where an element's atoms differ by 0.05 e or more.", "A Bader charge is not an oxidation state: in a salt it's usually smaller, and in an alloy it also counts how the atoms share the space.", "Our own script averages the atoms' charges, and gives any maximum of the density on a bond between two like atoms of a non-metal or metalloid to those atoms.", "Electrons between the atoms, as in an electride, count as an atom's unless the density has a maximum there.", "The values leave out spin–orbit coupling.", "The remaining notes are on the crystal's structure and ground state.", "r²SCAN puts the magnetic metals Cr, Fe and Co too low in energy beside many of their compounds, so one that has been made can seem unstable, most of all where that element is among its competing phases.", "r²SCAN can give a metal moments that are too large, or that the real one lacks, and can choose the wrong order."], "values": {"mean_charges_e": {"Y": 1.67, "Fe": -0.39, "Ir": -1.64, "Ga": -0.33}, "charges_of_unlike_sites_e": {"Y1": 1.63, "Y2": 1.71, "Ga1": -0.47, "Ga2": -0.18}, "mean_basin_volumes_Å3": {"Y": 15.2, "Fe": 16.5, "Ir": 24.4, "Ga": 18.2}}, "structure": {"cell": {"a": 6.619, "b": 4.238, "c": 10.286}, "sites": [["Y", "2a", 0, 0, 0], ["Y", "2b", 0.5, 0, 0.1605], ["Fe", "2a", 0, 0, 0.2871], ["Ir", "2b", 0.5, 0, 0.876], ["Ga", "4c", 0.1919, 0, 0.7154], ["Ga", "4c", 0.3025, 0, 0.4455]], "relaxed_in": "r²SCAN", "starting_structure": "a calculated one from the Open Quantum Materials Database"}, "ground_state": {"method": "r²SCAN", "program": "our DFT code", "energy_above_hull_meV_per_atom": 94, "magnetic_order": "antiferromagnetic"}, "run_times": {"this_property": ["Our DFT code, r²SCAN single point with Bader charges (16 atoms, 300 k-points, spin-polarised): 75 s on 16 vCPUs (AMD EPYC)."]}}